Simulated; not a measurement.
{"formula": "Ca2(O2)Br3", "space_group": "C2/m", "property": "effective masses", "method": {"name": "r²SCAN+rVV10 without spin–orbit coupling or phonons, as the bare bands' conductivity masses, averaged over each edge's carriers at 300 K", "program": "The DFT code and BoltzTraP2 26.3.1"}, "notes": ["A carrier's mass is the harmonic mean over directions.", "The distance to the next band is the least at one k-point, among the states within 0.1 eV of the edge.", "The moments are held in their order, which a real crystal may have lost at 300 K. Another order, even of nearly the same energy, can halve or double a heavy mass.", "Values are capped at 50 mₑ. A heavier mass is only rough, and the interpolation's noise can make it far too light.", "The remaining notes are on the crystal's structure and ground state.", "Where the moments lie on non-metals, the gap in r²SCAN+rVV10 can be far narrower than a hybrid functional's.", "r²SCAN+rVV10 can choose the wrong magnetic order, or give one to a crystal that really has none."], "caution": "Some of these results are doubtful; see the notes after them.", "values": {"electron_mass_mₑ": 19, "electron_masses_by_direction_mₑ": {"along b": 9.6, "along c": 18, "normal to the bc plane": "over 50"}, "electron_density_of_states_mass_mₑ": 12, "effective_density_of_conduction_states_at_300_K_per_cm3": 1.1e+21, "distance_to_the_next_conduction_band_of_its_spin_eV": 3.03, "hole_mass_mₑ": 5.6, "hole_masses_by_direction_mₑ": {"along c": 2.1, "along b": 21, "normal to the bc plane": "over 50"}, "hole_density_of_states_mass_mₑ": 10, "effective_density_of_valence_states_at_300_K_per_cm3": 8.3e+20, "distance_to_the_next_valence_band_of_its_spin_eV": 0.09}, "structure": {"cell": {"a": 12.901, "b": 4.291, "c": 5.929, "beta": 93.4}, "sites": [["Ca", "4i", 0.3739, 0, 0.7276], ["O", "4g", 0, 0.3437, 0], ["Br", "2c", 0, 0, 0.5], ["Br", "4i", 0.2758, 0, 0.2475]], "relaxed_in": "r²SCAN+rVV10", "starting_structure": "a calculated one from the Alexandria database"}, "ground_state": {"method": "r²SCAN+rVV10", "program": "dft", "energy_above_hull_meV_per_atom": 53, "magnetic_order": "antiferromagnetic"}, "notes_on_the_results": {"notes": ["Electrons: 9.55 mₑ along b, 18.5 along c and 450 normal to the bc plane, with a harmonic mean of 18.6. Their density-of-states mass, with all bands and valleys, is 12.3 mₑ. At the edge's own wavevector, the next band of its spin lies 3.91 eV higher. Among the states within 0.1 eV of the edge, that vertical distance falls to about 3.03 eV.", "Holes: 2.12 mₑ along c, 20.6 along b and 67 normal to the bc plane, with a harmonic mean of 5.62. Their density-of-states mass, with all bands and valleys, is 10.3 mₑ. At the edge's own wavevector, the next band of its spin lies 0.46 eV lower. Among the states within 0.1 eV of the edge, that vertical distance falls to about 0.09 eV.", "The gap of these bands, 1.76 eV, is well under HSE06's, 3.16, so their edges may be other states than the real ones, or have other shapes.", "The magnetic cell is twice as large as the crystal's primitive cell. That folds the bands, so the next band can be the same one, brought from another wavevector.", "The remaining notes are on the crystal's structure and ground state.", "The crystal's relaxation began in space group P-1 with 7 atoms in the primitive cell, and ended within 0.03 Å of the higher symmetry of space group C2/m."], "on_the_method": {"known_error": "We have no test on magnets or on bands as narrow as its electrons' and holes', whose masses depend strongly on the functional, and whose real carriers often hop as small polarons."}}, "run_times": {"this_property": ["r²SCAN+rVV10 single point with band energies, 6 runs (14 atoms, 140 k-points, spin-polarised): from 16 s (bands at 1 k-point) to 53 s (bands at 320 k-points) on 16 vCPUs (AMD EPYC), summing to 3.2 min.", "BoltzTraP2, band interpolation and Boltzmann transport (14 atoms, 10 bands, 625 irreducible k-points): 9 s on 4 vCPUs (Intel Xeon).", "Together these used 53 vCPU-minutes."]}}